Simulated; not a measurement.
{"formula": "P2Se", "space_group": "Pm", "property": "band gap", "method": {"name": "HSE06, without phonons or spin–orbit coupling, but for the values that name the coupling", "program": "dft", "known_error": "In our tests on 150 semiconductors to which it gave 1 to 4 eV, HSE06 missed the measured gap by 0.3 eV on average, and was up to about 1 eV too narrow in ionic ones."}, "notes": ["HSE06's band edges were sought on its k-mesh, at points where the ground state's bands lie at or near their edges, and where its own levels pointed to a narrower gap. So a place that symmetry doesn't fix is usually taken from those bands, and is only rough.", "Coordinates of k are in the reciprocal axes of the conventional cell."], "values": {"band_gap_eV": 1.41, "gap_type": "indirect", "valence_top_at": "near k = (0.29, 0, −0.38)", "conduction_bottom_at": "near k = (0, 0.37, 0)", "least_direct_gap_eV": 1.82, "least_direct_gap_at": "zone-boundary point k = (0.5, 0, −0.5)", "band_gap_with_spin_orbit_eV": 1.38}, "structure": {"cell": {"a": 5.523, "b": 3.323, "c": 8.045, "beta": 98.39}, "sites": [["P", "1a", 0, 0, 0], ["P", "1a", 0.2822, 0, 0.8255], ["P", "1b", 0.1106, 0.5, 0.1788], ["P", "1b", 0.5217, 0.5, 0.207], ["Se", "1a", 0.579, 0, 0.4062], ["Se", "1b", 0.0982, 0.5, 0.6541]], "relaxed_in": "r²SCAN+rVV10", "starting_structure": "a calculated one from the Alexandria database"}, "ground_state": {"method": "r²SCAN+rVV10", "program": "dft", "energy_above_hull_meV_per_atom": 69, "band_gap_eV": 0.87, "magnetic_order": "none"}, "notes_on_the_results": {"notes": ["The gap with spin–orbit coupling is HSE06's, less the 0.03 eV that the coupling takes from the gap in r²SCAN on this structure."]}, "run_times": {"this_property": ["HSE06 single point with band energies (6 atoms, 120 k-points, bands at 6 k-points): 19 s on 16 vCPUs (Intel Xeon).", "r²SCAN single point, 2 runs (6 atoms): 6 s (60 k-points) and 16 s (252 k-points) on 4 vCPUs (Intel Xeon).", "r²SCAN single point with band energies (6 atoms, 150 k-points, bands at 245 k-points): 9 s on 16 vCPUs (Intel Xeon).", "r²SCAN single point with band energies, 2 runs (6 atoms, 150 k-points): 9 s (bands at 11 k-points) and 12 s (bands at 45 k-points) on 4 vCPUs (Intel Xeon).", "r²SCAN+SOC single point with band energies (6 atoms, 100 k-points, with a search for the band edges over many further k-points): 23 s on 16 vCPUs (Intel Xeon).", "Together these used 16 vCPU-minutes.", "Of these, the runs added for a study of the band edges with spin–orbit coupling (methods run: r²SCAN, r²SCAN+SOC) used 11 vCPU-minutes.", "A calculation may also rest on runs that weren't added for it."]}}